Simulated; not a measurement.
{"formula": "ZrAg", "space_group": "P4/nmm", "property": "a structure, formation energy and energy above competing phases from up to four learned potentials", "method": {"name": "a look by learned potentials, starting from the crystal as relaxed in r²SCAN", "program": "UPET 0.3.1; MACE 0.3.16; ASE 3.30", "run_in": "the learned potential PET-MAD", "as_run": ["Learned potentials relaxed the crystal again, with its symmetry kept, so the structure and all values here come from their relaxations and not from DFT's. They give no moments and no gap. This is PET-MAD's structure."], "in_general": "Up to four learned potentials, and not DFT, relax the crystal, its elements and its likeliest competing phases: PET-MAD 1.6 and PET-OMATPES, which learned r²SCAN, and PET-OMat and MACE-MPA-0, which learned PBE. The first that suits it gives the values. None has dispersion or tells magnetic orders apart. For nine in ten dense, nonmagnetic crystals, volume was within 1% of r²SCAN's, and energy above competing phases within 25 meV per atom. ASE relaxes each structure, and our own scripts compare their energies. A gas is taken as a solid, with a fixed correction to r²SCAN's gas in the potentials that learned that functional."}, "notes": ["potential | learned from | space group | volume (Å³ per atom) | formation energy (eV per atom) | height above the lowest mixture (meV per atom)", "Fixed settings of the potentials' relaxations of a crystal and its competing phases, unless a run says otherwise: BFGS moves the atoms and the cell together, in steps of up to 0.15 Å, until the forces are under 0.003 eV/Å or ten energies in a row lie within 0.04 meV per atom. It stops after 300 steps, or fewer in a cell of over 20 atoms, and has then settled only if its energy moved by under 2 meV per atom in the last fifth of those steps."], "structure": {"origin_choice": 2, "cell": {"a": 3.48, "c": 6.607}, "sites": [["Zr", "2c", 0.25, 0.25, 0.1443], ["Ag", "2c", 0.25, 0.25, 0.6128]], "relaxed_in": "r²SCAN", "starting_structure": "a measured one from the Crystallography Open Database"}, "values": {"volume_in_a_learned_potential_at_its_own_relaxed_structure_in_Å³_per_atom": 20.13, "formation_energy_in_a_learned_potential_at_its_own_relaxed_structures_in_eV_per_atom": -0.127, "energy_above_competing_phases_in_a_learned_potential_at_its_own_relaxed_structures_in_meV_per_atom": -28}, "notes_on_the_results": {"notes": ["Learned potentials relaxed the crystal again, with its symmetry kept, so the structure and all values here come from their relaxations and not from DFT's. They give no moments and no gap. This is PET-MAD's structure.", "Relaxed ZrAg: space group P4/nmm, 4 atoms in the primitive cell, 20.13 Å³ per atom, 8.21 g/cm³", "{\"group\": \"P4/nmm\", \"origin\": 2, \"cell\": {\"a\": 3.492, \"c\": 6.604}, \"sites\": [[\"Zr\", \"2c\", 0.25, 0.25, 0.1452], [\"Ag\", \"2c\", 0.25, 0.25, 0.6106]]}", "Neighbours: Zr has 6 Ag (4 at 2.95, 1 at 3.07 and 1 at 3.53 Å) and 8 Zr (4 at 3.13 and 4 at 3.49 Å). Ag has 4 Ag at 2.87 Å and 6 Zr (4 at 2.95, 1 at 3.07 and 1 at 3.53 Å) [4 more Ag at 3.49 Å].", "PET-MAD | r²SCAN | P4/nmm | 20.13 | −0.127 | −28", "PET-OMATPES | r²SCAN | P4/nmm | 20.03 | −0.129 | −23", "PET-OMat | PBE | P4/nmm | 20.27 | −0.138 | −22", "MACE-MPA-0 | PBE | P4/nmm | 20.10 | −0.125 | −20", "Each potential's energies are on its own scale. It relaxed the elements too, and the listed phases that were likeliest to compete: 5 compounds of other formulas. In PET-MAD the energy above these competing phases is −28 meV per atom, which is the height above the mixture.", "In PET-MAD and MACE-MPA-0, the lowest mixture is 70% Zr₄Ag₃ (from Alexandria, space group I4/mmm) and 30% ZrAg₂ (from Alexandria, space group P6/mmm), by atoms. In PET-OMATPES, it is 50% Zr₃Ag₄ (from Alexandria, space group I4/mmm) and 50% Zr₄Ag₃ (from Alexandria, space group I4/mmm), by atoms. In PET-OMat, it is 70% Zr₃Ag₄ (from Alexandria, space group I4/mmm) and 30% Zr₂Ag (from the Materials Project, space group I4/mmm), by atoms.", "Relaxing the crystal took 10 steps in PET-MAD, 7 steps in PET-OMATPES (from PET-MAD's result), 10 steps in PET-OMat and 10 steps in MACE-MPA-0."]}, "run_times": {"this_calculation": ["The learned potentials MACE-MPA-0, PET-MAD, PET-OMat and PET-OMATPES, relaxation in each, 10 runs: from 15 s (4 atoms) to 29 s (5 atoms) on 4 vCPUs, summing to 4.1 min."]}}